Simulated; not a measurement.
{"formula": "MgCuH3", "space_group": "Ama2", "property": "relaxed structure and formation energy", "method": {"name": "r²SCAN", "program": "dft", "known_error": "On compounds other than oxides and halides in our tests, it missed measured formation enthalpies by 0.06 eV per atom and volumes by 1.6% on average. Its competing phases and elements may have used any of our builds. Put on one zero, their energies agreed within 0.13 meV per atom in nine of ten, but about one magnetic run in fifty ended in another state."}, "notes": ["A learned potential took the relaxation's first steps, and DFT finished it. No distortion of lower symmetry was looked for, except any that an order of spins or orbitals brings, so the crystal may be unstable against one.", "The hull is built from a list of measured and predicted phases of these elements, in the same method. Most of those were relaxed by a learned potential and then loosely by DFT, which in a few left the potential's cell as it was.", "In our tests the cohesive energies of 22 transition metals missed by 0.4 eV per atom on average, and a compound carries its elements' errors in proportion.", "The formation energy leaves out zero-point energy, which matters with so much hydrogen.", "A label such as H1 counts that element's sites, in the structure's order.", "The formation energy is relative to hcp Mg, fcc Cu and H₂ molecules.", "Our list of phases has no other structure of this formula, so none was compared.", "The gap in r²SCAN is typically 20 to 30% too narrow, by our tests."], "values": {"formation_energy_eV_per_atom": -0.107, "energy_above_hull_meV_per_atom": 53, "cohesive_energy_eV_per_atom": 2.63, "band_gap_eV": 1.49, "gap_is_direct": false, "least_direct_gap_eV": 2.3, "density_g_per_cm3": 3.15, "volume_Å3_per_atom": 9.58, "magnetic_order": "none", "dimensions_of_bonding": 3, "is_polar": true, "nearest_neighbours_Å": {"Cu–H": 1.6, "Mg–H": 1.91}, "neighbours": {"Mg": "6 H (5 at 1.91 to 2.02 and 1 at 2.61 Å) [MgH₆ octahedron, uneven bonds, angles 69 to 108°]", "Cu": "4 H (2 at 1.60 and 2 at 1.69 Å) and 2 Cu at 2.69 Å (Cu–Cu–Cu 180°) [CuH₄ tetrahedron, angles 106 to 113°]", "H1": "2 Cu at 1.69 Å (106° apart) and 2 Mg at 2.02 and 2.61 Å", "H2": "1 Cu at 1.60 Å and 2 Mg at 1.91 and 1.96 Å"}, "shortest_distances_of_other_pairs_Å": {"Mg–Cu": 2.82, "Mg–Mg": 3.6}, "lowest_mixture_of_other_formulas": [{"formula": "MgH2", "space_group": "P4_2/mnm", "share_of_atoms": 0.6, "formation_energy_eV_per_atom": -0.265, "structure_is_from": "the Materials Project"}, {"formula": "Cu", "share_of_atoms": 0.2}, {"formula": "H2", "share_of_atoms": 0.2}], "energy_above_that_mixture_meV_per_atom": 53}, "structure": {"cell": {"a": 5.386, "b": 8.061, "c": 4.413}, "sites": [["Mg", "4b", 0.25, 0.1926, 0], ["Cu", "4a", 0, 0, 0.4989], ["H", "4b", 0.25, 0.4908, 0.2299], ["H", "8c", 0.0067, 0.3351, 0.7956]], "relaxed_in": "r²SCAN", "before_relaxation": {"source": "a calculated one from the Alexandria database", "space_group": "Ama2", "cell": {"a": 5.433, "b": 8.095, "c": 4.434}, "sites": [["Mg", "4b", 0.25, 0.1917, 0], ["Cu", "4a", 0, 0, 0.4981], ["H", "4b", 0.25, 0.4892, 0.232], ["H", "8c", 0.0081, 0.3341, 0.7933]]}}, "notes_on_the_results": {"notes": ["Through its 6 H, Mg shares edges with 2 Cu, and corners with 6 Mg (Mg–H–Mg 137 to 167°) and 4 Cu. Through its 4 H, Cu shares edges with 2 Mg, and corners with 4 Mg and 2 Cu (Cu–H–Cu 106°).", "No moments survive from a start with parallel spins.", "The band gap is indirect, from Γ to the zone-boundary point k = (0, 0.5, 0.5). The least direct gap lies at a point near k = (0.17, 0.5, 0.5). Here k is in the reciprocal axes of the conventional cell."]}, "run_times": {"relaxation_and_ground_state": ["The learned potential PET-MAD, first guess at the structure, which DFT may not use (10 atoms): 12 s on 4 vCPUs (Intel Xeon).", "r²SCAN single point, 2 runs (10 atoms): 15 s (120 k-points, spin-polarised) and 23 s (480 k-points) on 4 vCPUs (Intel Xeon).", "r²SCAN relaxation (10 atoms, 120 k-points, 6 steps): 19 s on 4 vCPUs (Intel Xeon).", "r²SCAN single point with band energies, 2 runs (10 atoms, 90 k-points): 11 s (bands at 18 k-points) and 21 s (bands at 108 k-points) on 4 vCPUs (Intel Xeon).", "Together these used 6.7 vCPU-minutes."]}}